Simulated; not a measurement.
{"formula": "Sr5Ta4O15", "space_group": "P-3c1", "property": "infrared spectrum", "method": {"name": "r²SCAN, from the harmonic vibrations at Γ and the Born charges", "program": "dft", "known_error": "In our tests of r²SCAN on 200 measured infrared and Raman lines of 41 crystals, half of the frequencies were within 1.6% and nine in ten within 7%, soft ones worst, but no intensity was compared with a measurement."}, "notes": ["By symmetry, the optical modes are 11A1g + 24Eg, seen in Raman spectra alone; 12A2u + 23Eu, seen in infrared spectra alone; and 11A1u + 13A2g, seen in neither.", "Only a few kinds of bond are examined in naming a mode's motion, so it may also stretch others.", "The lines are at their harmonic, transverse frequencies. Stability away from Γ wasn't calculated. Intensities are areas, averaged over directions and for a mole of the formula as it's written. A relative one has the largest as 100, and is null where symmetry forbids the line. Brackets give the direction of the field that is absorbed. Only the main shares of the kinetic energy are given.", "The values leave out spin–orbit coupling.", "The remaining notes are on the crystal's structure and ground state.", "In a wide-gap oxide of Ti, V, Nb, Ta, Mo or W, the gap in r²SCAN is typically 0 to 15% below the measured edge of absorption, by our tests."], "caution": "Some of these results are doubtful; see the notes after them.", "structure": {"cell": {"a": 5.661, "c": 23.057}, "sites": [["Sr", "2a", 0, 0, 0.25], ["Sr", "4d", "1/3", "2/3", 0.0281], ["Sr", "4d", "1/3", "2/3", 0.3601], ["Ta", "4c", 0, 0, 0.0921], ["Ta", "4d", "1/3", "2/3", 0.1978], ["O", "6f", 0.4594, 0, 0.25], ["O", "12g", 0.1012, 0.3317, 0.4439], ["O", "12g", 0.1209, 0.3304, 0.6546]], "relaxed_in": "r²SCAN", "starting_structure": "a calculated one from the Materials Project"}, "values": {"infrared_active_lines": 35, "strongest_line_cm-1": 205, "its_intensity_km_per_mol": 3932, "total_intensity_km_per_mol": 27388, "highest_polar_longitudinal_frequency_cm-1": 876, "lines": [{"frequency_cm-1": 38, "symmetry": "Eg", "relative_intensity": null, "raman_active": true, "kinetic_energy": "Ta 54%, Sr 24%, O 21%"}, {"frequency_cm-1": 50, "symmetry": "Eu (⊥ c)", "relative_intensity": 0, "raman_active": false, "kinetic_energy": "Sr 43%, Ta 42%"}, {"frequency_cm-1": 59, "symmetry": "A2g", "relative_intensity": null, "raman_active": false, "kinetic_energy": "Ta 58%, Sr 25%, O 17%"}, {"frequency_cm-1": 77, "symmetry": "Eg", "relative_intensity": null, "raman_active": true, "kinetic_energy": "O 52%, Ta 31%, Sr 17%"}, {"frequency_cm-1": 78, "symmetry": "Eu (⊥ c)", "relative_intensity": 24, "raman_active": false, "kinetic_energy": "O 38%, Sr 34%, Ta 29%"}, {"frequency_cm-1": 88, "symmetry": "A1u", "relative_intensity": null, "raman_active": false, "kinetic_energy": "Sr 55%, Ta 30%, O 16%"}, {"frequency_cm-1": 90, "symmetry": "Eu (⊥ c)", "relative_intensity": 0, "raman_active": false, "kinetic_energy": "O 65%, Sr 30%"}, {"frequency_cm-1": 90, "symmetry": "Eg", "relative_intensity": null, "raman_active": true, "kinetic_energy": "Ta 39%, O 32%, Sr 29%"}, {"frequency_cm-1": 102, "symmetry": "A1g", "relative_intensity": null, "raman_active": true, "kinetic_energy": "Sr 73%"}, {"frequency_cm-1": 110, "symmetry": "A2u (∥ c)", "relative_intensity": 9, "raman_active": false, "kinetic_energy": "Sr 76%, Ta 15%"}, {"frequency_cm-1": 112, "symmetry": "A2g", "relative_intensity": null, "raman_active": false, "kinetic_energy": "Sr 68%, Ta 27%"}, {"frequency_cm-1": 117, "symmetry": "A2u (∥ c)", "relative_intensity": 0, "raman_active": false, "kinetic_energy": "Sr 77%, Ta 22%"}, {"frequency_cm-1": 119, "symmetry": "Eu (⊥ c)", "relative_intensity": 3, "raman_active": false, "kinetic_energy": "Sr 64%, Ta 19%, O 18%"}, {"frequency_cm-1": 119, "symmetry": "A2g", "relative_intensity": null, "raman_active": false, "kinetic_energy": "Sr 94%"}, {"frequency_cm-1": 121, "symmetry": "Eg", "relative_intensity": null, "raman_active": true, "kinetic_energy": "O 47%, Sr 29%, Ta 23%"}, {"frequency_cm-1": 125, "symmetry": "A1u", "relative_intensity": null, "raman_active": false, "kinetic_energy": "Sr 61%, Ta 37%"}, {"frequency_cm-1": 127, "symmetry": "A1g", "relative_intensity": null, "raman_active": true, "kinetic_energy": "Sr 64%, Ta 33%"}, {"frequency_cm-1": 130, "symmetry": "A2g", "relative_intensity": null, "raman_active": false, "kinetic_energy": "Sr 87%"}, {"frequency_cm-1": 142, "symmetry": "Eu (⊥ c)", "relative_intensity": 0, "raman_active": false, "kinetic_energy": "Sr 77%, O 18%"}, {"frequency_cm-1": 143, "symmetry": "A2u (∥ c)", "relative_intensity": 6, "raman_active": false, "kinetic_energy": "Sr 86%"}, {"frequency_cm-1": 143, "symmetry": "Eg", "relative_intensity": null, "raman_active": true, "kinetic_energy": "Sr 46%, O 38%, Ta 16%"}, {"frequency_cm-1": 144, "symmetry": "A1g", "relative_intensity": null, "raman_active": true, "kinetic_energy": "Sr 55%, Ta 35%"}, {"frequency_cm-1": 146, "symmetry": "Eu (⊥ c)", "relative_intensity": 59, "raman_active": false, "kinetic_energy": "Sr 65%, O 30%"}, {"frequency_cm-1": 149, "symmetry": "Eg", "relative_intensity": null, "raman_active": true, "kinetic_energy": "Sr 66%, O 26%"}, {"frequency_cm-1": 156, "symmetry": "Eg", "relative_intensity": null, "raman_active": true, "kinetic_energy": "Sr 81%"}, {"frequency_cm-1": 158, "symmetry": "Eu (⊥ c)", "relative_intensity": 0, "raman_active": false, "kinetic_energy": "O 43%, Sr 39%, Ta 18%"}, {"frequency_cm-1": 161, "symmetry": "Eg", "relative_intensity": null, "raman_active": true, "kinetic_energy": "Sr 63%, Ta 20%, O 17%"}, {"frequency_cm-1": 166, "symmetry": "Eg", "relative_intensity": null, "raman_active": true, "kinetic_energy": "Sr 67%, Ta 25%"}, {"frequency_cm-1": 169, "symmetry": "Eu (⊥ c)", "relative_intensity": 1, "raman_active": false, "kinetic_energy": "Sr 51%, Ta 37%"}, {"frequency_cm-1": 170, "symmetry": "Eg", "relative_intensity": null, "raman_active": true, "kinetic_energy": "Sr 64%, Ta 23%"}, {"frequency_cm-1": 172, "symmetry": "Eu (⊥ c)", "relative_intensity": 0, "raman_active": false, "kinetic_energy": "Sr 56%, Ta 33%"}, {"frequency_cm-1": 176, "symmetry": "A1u", "relative_intensity": null, "raman_active": false, "kinetic_energy": "Sr 73%, Ta 18%"}, {"frequency_cm-1": 184, "symmetry": "A2u (∥ c)", "relative_intensity": 5, "raman_active": false, "kinetic_energy": "Ta 65%, Sr 19%, O 16%"}, {"frequency_cm-1": 185, "symmetry": "A2g", "relative_intensity": null, "raman_active": false, "kinetic_energy": "Ta 53%, O 28%, Sr 19%"}, {"frequency_cm-1": 187, "symmetry": "A1g", "relative_intensity": null, "raman_active": true, "kinetic_energy": "O 91%"}, {"frequency_cm-1": 198, "symmetry": "A1u", "relative_intensity": null, "raman_active": false, "kinetic_energy": "O 93%"}, {"frequency_cm-1": 205, "symmetry": "Eu (⊥ c)", "relative_intensity": 100, "raman_active": false, "kinetic_energy": "Ta 47%, O 45%"}, {"frequency_cm-1": 205, "symmetry": "Eg", "relative_intensity": null, "raman_active": true, "kinetic_energy": "Ta 48%, O 45%"}, {"frequency_cm-1": 208, "symmetry": "A2g", "relative_intensity": null, "raman_active": false, "kinetic_energy": "O 75%, Ta 23%"}, {"frequency_cm-1": 222, "symmetry": "A1u", "relative_intensity": null, "raman_active": false, "kinetic_energy": "Ta 92%"}, {"frequency_cm-1": 223, "symmetry": "A1g", "relative_intensity": null, "raman_active": true, "kinetic_energy": "Ta 78%, O 19%"}, {"frequency_cm-1": 231, "symmetry": "A2u (∥ c)", "relative_intensity": 0, "raman_active": false, "kinetic_energy": "O 92%"}, {"frequency_cm-1": 236, "symmetry": "A1g", "relative_intensity": null, "raman_active": true, "kinetic_energy": "O 84%, Ta 16%"}, {"frequency_cm-1": 241, "symmetry": "Eu (⊥ c)", "relative_intensity": 96, "raman_active": false, "kinetic_energy": "O 88%"}, {"frequency_cm-1": 243, "symmetry": "Eg", "relative_intensity": null, "raman_active": true, "kinetic_energy": "O 91%"}, {"frequency_cm-1": 253, "symmetry": "Eu (⊥ c)", "relative_intensity": 7, "raman_active": false, "kinetic_energy": "O 68%, Ta 30%"}, {"frequency_cm-1": 255, "symmetry": "A1u", "relative_intensity": null, "raman_active": false, "kinetic_energy": "O 96%"}, {"frequency_cm-1": 256, "symmetry": "Eg", "relative_intensity": null, "raman_active": true, "kinetic_energy": "O 81%, Ta 17%"}, {"frequency_cm-1": 264, "symmetry": "Eg", "relative_intensity": null, "raman_active": true, "kinetic_energy": "O 66%, Ta 33%"}, {"frequency_cm-1": 268, "symmetry": "Eu (⊥ c)", "relative_intensity": 8, "raman_active": false, "kinetic_energy": "O 69%, Ta 31%"}, {"frequency_cm-1": 273, "symmetry": "A2g", "relative_intensity": null, "raman_active": false, "kinetic_energy": "O 99%"}, {"frequency_cm-1": 277, "symmetry": "A2u (∥ c)", "relative_intensity": 10, "raman_active": false, "kinetic_energy": "O 96%"}, {"frequency_cm-1": 282, "symmetry": "Eg", "relative_intensity": null, "raman_active": true, "kinetic_energy": "O 86%"}, {"frequency_cm-1": 288, "symmetry": "Eu (⊥ c)", "relative_intensity": 16, "raman_active": false, "kinetic_energy": "O 91%"}, {"frequency_cm-1": 295, "symmetry": "A2u (∥ c)", "relative_intensity": 65, "raman_active": false, "kinetic_energy": "O 81%, Ta 16%"}, {"frequency_cm-1": 306, "symmetry": "A1g", "relative_intensity": null, "raman_active": true, "kinetic_energy": "O 99%"}, {"frequency_cm-1": 307, "symmetry": "A1u", "relative_intensity": null, "raman_active": false, "kinetic_energy": "O 99%"}, {"frequency_cm-1": 330, "symmetry": "Eg", "relative_intensity": null, "raman_active": true, "kinetic_energy": "O 93%"}, {"frequency_cm-1": 345, "symmetry": "Eu (⊥ c)", "relative_intensity": 3, "raman_active": false, "kinetic_energy": "O 95%"}, {"frequency_cm-1": 367, "symmetry": "Eg", "relative_intensity": null, "raman_active": true, "kinetic_energy": "O 97%"}, {"frequency_cm-1": 381, "symmetry": "Eu (⊥ c)", "relative_intensity": 0, "raman_active": false, "kinetic_energy": "O 97%"}, {"frequency_cm-1": 395, "symmetry": "A2g", "relative_intensity": null, "raman_active": false, "kinetic_energy": "O 92%"}, {"frequency_cm-1": 407, "symmetry": "Eg", "relative_intensity": null, "raman_active": true, "kinetic_energy": "O 99%"}, {"frequency_cm-1": 413, "symmetry": "Eu (⊥ c)", "relative_intensity": 0, "raman_active": false, "kinetic_energy": "O 99%"}, {"frequency_cm-1": 416, "symmetry": "A2u (∥ c)", "relative_intensity": 3, "raman_active": false, "kinetic_energy": "O 92%"}, {"frequency_cm-1": 423, "symmetry": "A2g", "relative_intensity": null, "raman_active": false, "kinetic_energy": "O 99%"}, {"frequency_cm-1": 423, "symmetry": "A2u (∥ c)", "relative_intensity": 0, "raman_active": false, "kinetic_energy": "O 98%"}, {"frequency_cm-1": 427, "symmetry": "A1g", "relative_intensity": null, "raman_active": true, "kinetic_energy": "O 94%"}, {"frequency_cm-1": 427, "symmetry": "A1u", "relative_intensity": null, "raman_active": false, "kinetic_energy": "O 93%"}, {"frequency_cm-1": 431, "symmetry": "A1u", "relative_intensity": null, "raman_active": false, "kinetic_energy": "O 91%"}, {"frequency_cm-1": 435, "symmetry": "A1g", "relative_intensity": null, "raman_active": true, "kinetic_energy": "O 94%"}, {"frequency_cm-1": 437, "symmetry": "A2g", "relative_intensity": null, "raman_active": false, "kinetic_energy": "O 93%"}, {"frequency_cm-1": 442, "symmetry": "Eg", "relative_intensity": null, "raman_active": true, "kinetic_energy": "O 100%"}, {"frequency_cm-1": 442, "symmetry": "Eu (⊥ c)", "relative_intensity": 0, "raman_active": false, "kinetic_energy": "O 100%"}, {"frequency_cm-1": 567, "symmetry": "Eg", "relative_intensity": null, "raman_active": true, "kinetic_energy": "O 100%", "motion": "stretches Ta–O"}, {"frequency_cm-1": 567, "symmetry": "Eu (⊥ c)", "relative_intensity": 91, "raman_active": false, "kinetic_energy": "O 100%", "motion": "stretches Ta–O"}, {"frequency_cm-1": 591, "symmetry": "Eg", "relative_intensity": null, "raman_active": true, "kinetic_energy": "O 98%", "motion": "stretches Ta–O"}, {"frequency_cm-1": 591, "symmetry": "Eu (⊥ c)", "relative_intensity": 2, "raman_active": false, "kinetic_energy": "O 98%", "motion": "stretches Ta–O"}, {"frequency_cm-1": 596, "symmetry": "Eg", "relative_intensity": null, "raman_active": true, "kinetic_energy": "O 99%", "motion": "stretches Ta–O"}, {"frequency_cm-1": 597, "symmetry": "Eu (⊥ c)", "relative_intensity": 44, "raman_active": false, "kinetic_energy": "O 99%", "motion": "stretches Ta–O"}, {"frequency_cm-1": 607, "symmetry": "A2u (∥ c)", "relative_intensity": 85, "raman_active": false, "kinetic_energy": "O 95%", "motion": "stretches Ta–O"}, {"frequency_cm-1": 677, "symmetry": "Eg", "relative_intensity": null, "raman_active": true, "kinetic_energy": "O 92%", "motion": "stretches Ta–O"}, {"frequency_cm-1": 677, "symmetry": "Eg", "relative_intensity": null, "raman_active": true, "kinetic_energy": "O 92%", "motion": "stretches Ta–O"}, {"frequency_cm-1": 683, "symmetry": "Eu (⊥ c)", "relative_intensity": 42, "raman_active": false, "kinetic_energy": "O 92%", "motion": "stretches Ta–O"}, {"frequency_cm-1": 683, "symmetry": "Eu (⊥ c)", "relative_intensity": 15, "raman_active": false, "kinetic_energy": "O 92%", "motion": "stretches Ta–O"}, {"frequency_cm-1": 750, "symmetry": "A2g", "relative_intensity": null, "raman_active": false, "kinetic_energy": "O 92%", "motion": "stretches Ta–O"}, {"frequency_cm-1": 793, "symmetry": "A1g", "relative_intensity": null, "raman_active": true, "kinetic_energy": "O 95%", "motion": "stretches Ta–O"}, {"frequency_cm-1": 797, "symmetry": "A1u", "relative_intensity": null, "raman_active": false, "kinetic_energy": "O 95%", "motion": "stretches Ta–O"}, {"frequency_cm-1": 835, "symmetry": "A2g", "relative_intensity": null, "raman_active": false, "kinetic_energy": "O 97%", "motion": "stretches Ta–O"}, {"frequency_cm-1": 835, "symmetry": "A2u (∥ c)", "relative_intensity": 1, "raman_active": false, "kinetic_energy": "O 97%", "motion": "stretches Ta–O"}, {"frequency_cm-1": 861, "symmetry": "A1g", "relative_intensity": null, "raman_active": true, "kinetic_energy": "O 98%", "motion": "stretches Ta–O"}, {"frequency_cm-1": 862, "symmetry": "A1u", "relative_intensity": null, "raman_active": false, "kinetic_energy": "O 98%", "motion": "stretches Ta–O"}, {"frequency_cm-1": 875, "symmetry": "A2u (∥ c)", "relative_intensity": 0, "raman_active": false, "kinetic_energy": "O 100%", "motion": "stretches Ta–O"}, {"frequency_cm-1": 876, "symmetry": "A2g", "relative_intensity": null, "raman_active": false, "kinetic_energy": "O 100%", "motion": "stretches Ta–O"}]}, "ground_state": {"method": "r²SCAN", "program": "dft", "energy_above_hull_meV_per_atom": 0, "magnetic_order": "none"}, "notes_on_the_results": {"notes": ["The second strongest line, at 241 cm⁻¹, is 96% as strong as the strongest, so a small error could make them change places.", "The Born charges, as means over directions and each element's atoms, are 2.63 for Sr, 6.41 for Ta and −2.59 for O. A line's dipole needn't follow from the mean Born charges, since their principal values run from 1.93 to 3.20 for Sr, from 5.06 to 7.58 for Ta and from −5.21 to −1.49 for O.", "The remaining notes are on the crystal's structure and ground state.", "Learned potentials relaxed some other structures of this formula and put them higher, and DFT didn't calculate them, so one may still be lower."]}, "run_times": {"this_property": ["r²SCAN DFPT Γ-point phonons, permittivity and Born charges with their ground state (48 atoms, 16 k-points, further k-points of its own for the field's response): 3.8 min on 16 vCPUs (AMD EPYC)."]}}